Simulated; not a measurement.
{"material": "amorphous HfO₂", "defect": "interstitial B", "method": "These results are calculated by density functional theory, in the hybrid HSE06 unless a key names another functional. The film is modelled by 6 periodic cells, with no surface, which were chosen from 12 for a low energy and a wide gap. First the learned potential PET-MAD-S 1.6 quenched them from the melt at about 70 K/ps, with springs to keep hot anions from pairing. r²SCAN then aged each by keeping whichever of over 100 local disturbances lowered it, and r²SCAN+rVV10 relaxed it to zero stress. Plain r²SCAN then relaxed its atoms once more. Each site is a random hollow of a cell. The film only relaxes about the defect, and isn't melted or annealed with it, so an impurity that was there during growth may be bonded otherwise. The search can move the defect by a bond or more, and to another place at each charge. Our plane-wave PAW DFT code relaxed each charge at fixed volume and spin, first in r²SCAN (500 eV) from distorted starts and from the neighbouring charges' structures, and then in HSE06 (450 eV) from the best of those, at Γ. Spin–orbit coupling and zero-point motion are left out. Charged cells have Kumagai and Oba's correction, and vertical levels that of Gake et al., both in our own code, with the film's dielectric constants from perturbation theory in r²SCAN, at Γ in one to three of its cells.", "known_error": "In our tests, mostly on vacancies, H and main-group guests in oxides and nitrides, a site's thermodynamic level in HSE06 moved by 0.05 eV in VASP at the same structures (root mean square), by 0.2 in a cell four times as large, and by 0.2 with 60% more starts, which moved a mean of six sites by 0.1. Most hardly moved, and a few by 1 eV or more. Those starts moved HSE06's vertical levels by 0.4 eV, and formation energies in both HSE06 and r²SCAN by 0.2, apart from two sites in Si₃N₄. Where we compared them, HSE06's gaps of such cells lay from about 1.5 eV under measured ones (SiO₂ and AlN) to about 1 over (Nb₂O₅), so whether a level near an edge is in a real film's gap isn't settled.", "check_against_measurements": "In HSE06, eleven vertical levels in amorphous oxides were 0.9 eV from measured absorption, photoemission and detrapping energies (root mean square), which misses our bar of 0.6, though an absorption also has the attraction that these leave out. The error in a change was 1.2 eV, against 2.1 for predicting none. HSE06's thermodynamic levels in two silicate glasses failed against redox potentials in melts: under 80% of pairs were in order, and changes were worse than predicting none. A melt compensates each charge and these cells don't, and the errors follow the defect's charge, by about 1 eV for each unit.", "definitions": "A level is the Fermi level at which two relaxed charges are equal in energy, whatever barrier lies between them. A vertical level keeps the atoms of its first charge, and has no attraction between electron and hole. Each method's edges are its own highest filled and lowest empty levels of the same cell with nothing added. They can be tail states, and they and the film's own traps can lie on the miscoordinated atoms that a fast quench leaves. U is the level at which a charge gains an electron less that at which it loses one. It is given only at sites where every carrier is on or beside the defect, and the spin on the B changes in both steps with no bond between anions made or broken, so its mean needn't be the difference of the mean levels. A carrier counts as spread if under about half of it lies in a sphere of 15 atoms' volume. So small a cell can't hold a shallow, hydrogen-like state. A state with no unpaired electron is spin-restricted. Each method has its own state of each charge, which is the lowest that it found, except that one with a spread carrier has to be 0.7 eV lower to count, and one with a carrier trapped elsewhere 0.5 eV. Charges that weren't tried can be lower, as the film itself can trap further carriers. A bond is any contact within 0.45 Å of the covalent radii's sum that no third atom bridges at over 80°. Formation energies have the Fermi level at the method's own valence edge, and exchange atoms with α-rhombohedral B. They leave out what the glass itself gained, where undoing the defect shows a gain. If the B held all the change, its formal valence would be the charge. An atom's spin or share is that in its Voronoi cell.", "charges_tried": ["+3", "+2", "+1"], "site": "5 of 6", "place_angstrom": [6.43, 2.4, 2.19], "the_host_cells_atoms_by_number_of_bonds_in_r2scan": {"Hf": {"5": 1, "6": 17, "7": 16, "8": 1, "9": 1}, "O": {"2": 2, "3": 48, "4": 22}}, "structure_before_relaxing_made_from_the_r2scan_host": {"lattice_angstrom": [[11.121, 0.202, -0.323], [0.203, 11.042, -0.149], [-0.323, -0.149, 10.817]], "positions_angstrom": {"Hf1": [4.98, 5.27, 3.17], "Hf2": [10.66, 5.91, 9.07], "Hf3": [10.78, 9.32, 4.62], "Hf4": [8.72, 0.39, 9.89], "Hf5": [2.32, 7.56, 9.04], "Hf6": [1.1, 0.61, 3.82], "Hf7": [5.89, 2.84, 9.09], "Hf8": [9.4, 3.11, 7.99], "Hf9": [2.0, 3.44, 8.98], "Hf10": [10.93, 4.09, 4.29], "Hf11": [3.6, 10.79, 1.56], "Hf12": [7.27, 9.58, 3.83], "Hf13": [7.41, 6.51, 8.43], "Hf14": [3.95, 2.83, 0.96], "Hf15": [3.06, 3.45, 5.33], "Hf16": [5.07, 8.08, 0.46], "Hf17": [4.77, 7.04, 6.09], "Hf18": [9.9, 5.91, 1.85], "Hf19": [1.32, 6.04, 6.31], "Hf20": [1.15, 1.34, 0.29], "Hf21": [9.69, 2.65, 1.61], "Hf22": [2.74, 8.35, 3.7], "Hf23": [10.43, 8.99, 8.41], "Hf24": [6.66, 0.23, 1.15], "Hf25": [2.11, 5.66, 0.87], "Hf26": [8.87, 1.4, 5.24], "Hf27": [3.83, 10.67, 5.91], "Hf28": [0.79, 0.04, 7.75], "Hf29": [7.2, 9.42, 6.94], "Hf30": [5.41, 1.33, 4.02], "Hf31": [8.52, 8.48, 0.38], "Hf32": [6.93, 5.32, 0.62], "Hf33": [4.43, 10.72, 9.2], "Hf34": [6.43, 3.91, 5.71], "Hf35": [0.59, 8.79, 1.26], "Hf36": [8.18, 6.65, 5.09], "O37": [8.67, 4.35, 1.07], "O38": [10.14, 7.97, 1.64], "O39": [5.57, 1.1, 10.1], "O40": [9.6, 5.77, 3.84], "O41": [1.12, 7.64, 5.08], "O42": [0.56, 7.69, 10.29], "O43": [5.56, 6.47, 1.66], "O44": [5.19, 10.17, 0.38], "O45": [9.01, 8.42, 4.2], "O46": [1.25, 2.38, 4.8], "O47": [3.94, 3.25, 9.78], "O48": [5.96, 7.8, 7.59], "O49": [0.91, 9.47, 3.23], "O50": [6.46, 4.76, 9.46], "O51": [1.7, 5.43, 9.55], "O52": [2.92, 0.15, 7.9], "O53": [0.31, 6.98, 7.92], "O54": [10.58, -0.02, 9.11], "O55": [3.12, 10.57, 3.61], "O56": [3.07, 6.75, 7.3], "O57": [9.07, 7.45, 9.44], "O58": [3.5, 6.95, 0.02], "O59": [9.49, 2.67, 3.74], "O60": [3.82, 1.52, 5.39], "O61": [0.0, 3.83, 8.78], "O62": [4.81, 3.33, 3.99], "O63": [5.56, 10.47, 4.6], "O64": [1.73, 7.18, 2.15], "O65": [0.06, 5.55, 0.54], "O66": [4.97, 1.23, 2.02], "O67": [7.13, 9.21, 1.81], "O68": [4.55, 5.03, 5.66], "O69": [10.21, 1.58, 6.78], "O70": [8.44, 3.38, 6.28], "O71": [6.57, 8.01, 5.03], "O72": [6.51, 7.24, 10.26], "O73": [10.36, 2.31, -0.39], "O74": [5.53, 10.49, 7.42], "O75": [10.8, 5.14, 6.0], "O76": [7.87, 2.03, 8.84], "O77": [2.0, 3.34, 0.27], "O78": [7.16, 0.42, 3.14], "O79": [8.53, 7.67, 6.91], "O80": [7.39, 10.06, 10.35], "O81": [1.75, 4.89, 4.66], "O82": [3.7, 8.69, 5.56], "O83": [8.36, -1.0, 8.35], "O84": [6.99, 5.67, 6.59], "O85": [2.42, 1.56, 2.18], "O86": [3.38, 4.58, 2.01], "O87": [4.05, 6.82, 4.01], "O88": [1.18, 1.61, 9.02], "O89": [6.84, 5.29, 4.09], "O90": [5.77, 3.83, 1.31], "O91": [3.92, 8.78, 2.04], "O92": [2.39, 3.99, 7.09], "O93": [8.87, 5.04, 8.53], "O94": [8.27, 1.39, 0.86], "O95": [10.12, 9.84, -0.04], "O96": [8.08, 10.58, 5.48], "O97": [11.11, 1.24, 1.8], "O98": [1.44, 9.28, 8.47], "O99": [1.82, 10.35, 0.72], "O100": [5.49, 3.0, 7.24], "O101": [10.67, 9.74, 6.53], "O102": [1.69, 10.79, 5.66], "O103": [6.91, 2.06, 5.01], "O104": [10.45, 11.26, 4.11], "O105": [3.31, 0.96, -0.1], "O106": [8.13, 6.72, 1.45], "O107": [3.96, 8.71, 9.39], "O108": [11.02, 4.19, 2.27], "B109": [6.43, 2.4, 2.19]}}, "gap_in_hse06_ev": 5.72, "gap_in_r2scan_ev": 4.56, "levels": [{"charges": "+3/+2", "above_valence_edge_in_hse06_ev": 4.4, "below_conduction_edge_in_hse06_ev": 1.32, "above_valence_edge_in_r2scan_ev": 3.53}, {"charges": "+2/+1", "above_valence_edge_in_hse06_ev": 3.32, "below_conduction_edge_in_hse06_ev": 2.4, "above_valence_edge_in_r2scan_ev": 2.52}, {"charges": "+3/+1", "above_valence_edge_in_hse06_ev": 3.86, "below_conduction_edge_in_hse06_ev": 1.86, "above_valence_edge_in_r2scan_ev": 3.02}], "vertical_levels": [{"from_charge": "+2", "to_charge": "+3", "above_valence_edge_in_hse06_ev": 2.37, "below_conduction_edge_in_hse06_ev": 3.35}, {"from_charge": "+2", "to_charge": "+1", "above_valence_edge_in_hse06_ev": 5.09, "below_conduction_edge_in_hse06_ev": 0.62}, {"from_charge": "+1", "to_charge": "+2", "above_valence_edge_in_hse06_ev": 1.12, "below_conduction_edge_in_hse06_ev": 4.59}], "u_by_charge_in_hse06_ev": {"+2": -1.08}, "states_in_hse06": [{"charge": "+3", "unpaired_electrons": 0, "lowest_of_the_charges_tried_at_fermi_levels": "below 3.86 eV", "formation_energy_in_r2scan_ev": -7.28, "correction_included_in_hse06_ev": 0.89, "bonds_of_the_added_B": "O at 1.34, O at 1.37, O at 1.39 Å", "unpaired_electrons_tried_in_either_method": [0], "starts": {"HSE06": 1, "r²SCAN": 11}, "largest_force_ev_per_angstrom": 0.033, "relaxed_positions_of_atoms_that_moved_over_0.15_angstrom": {"Hf3": [10.71, 9.13, 4.44], "Hf4": [8.59, 0.73, 9.47], "Hf7": [5.9, 3.02, 9.15], "Hf8": [9.39, 3.61, 7.49], "Hf9": [1.87, 3.3, 8.96], "Hf10": [10.59, 3.95, 4.5], "Hf13": [7.31, 6.7, 8.44], "Hf15": [2.7, 3.35, 5.27], "Hf17": [4.77, 7.26, 6.23], "Hf18": [10.01, 6.0, 1.98], "Hf23": [10.16, 8.98, 8.23], "Hf26": [8.76, 1.2, 4.88], "Hf27": [3.83, 10.81, 5.82], "Hf28": [0.82, -0.13, 7.75], "Hf29": [7.04, 9.53, 6.9], "Hf30": [5.54, 1.56, 4.05], "Hf31": [8.81, 8.68, 0.37], "Hf32": [7.11, 5.65, 0.51], "Hf34": [6.38, 4.07, 5.79], "Hf35": [0.82, 8.74, 1.18], "O37": [8.7, 4.55, 1.12], "O38": [10.29, 8.16, 1.71], "O39": [5.92, 1.01, 9.92], "O40": [9.71, 5.86, 3.99], "O42": [0.91, 7.3, 10.53], "O44": [5.36, 10.22, 0.34], "O45": [8.88, 8.32, 4.15], "O46": [1.04, 2.33, 4.72], "O47": [3.85, 3.08, 9.67], "O48": [5.84, 8.09, 7.76], "O50": [6.48, 5.0, 9.4], "O51": [1.7, 5.29, 9.47], "O54": [10.09, 0.12, 8.38], "O58": [3.7, 6.82, -0.14], "O59": [9.2, 2.66, 3.59], "O60": [3.8, 1.61, 5.13], "O61": [-0.19, 3.72, 9.03], "O62": [6.24, 3.38, 2.88], "O63": [5.56, 10.65, 4.46], "O64": [1.92, 7.11, 2.21], "O65": [0.11, 5.49, 0.68], "O68": [4.6, 3.95, 4.69], "O69": [9.95, 2.25, 6.08], "O70": [8.37, 4.51, 5.88], "O71": [6.48, 8.19, 5.18], "O72": [6.61, 7.46, 10.3], "O73": [10.21, 2.0, -0.27], "O74": [5.47, 10.71, 7.28], "O75": [10.84, 4.9, 6.3], "O76": [7.94, 2.44, 8.53], "O78": [7.29, 0.5, 3.26], "O80": [8.24, 10.64, 10.96], "O81": [1.53, 4.87, 4.73], "O83": [7.98, -1.15, 8.6], "O84": [6.34, 5.91, 6.72], "O86": [3.57, 4.55, 1.88], "O87": [4.02, 6.68, 4.3], "O88": [1.05, 1.43, 9.11], "O89": [6.68, 5.62, 4.2], "O90": [6.01, 3.7, 0.6], "O93": [8.85, 5.31, 8.4], "O94": [7.66, 2.18, 1.3], "O95": [10.58, 9.59, -0.48], "O98": [1.22, 9.25, 8.68], "O100": [5.43, 3.32, 7.34], "O101": [10.72, 9.6, 6.34], "O102": [1.71, 10.94, 5.67], "O103": [6.93, 2.15, 5.34], "O104": [10.45, 11.1, 3.97], "O106": [8.34, 6.93, 1.39], "O107": [3.84, 8.83, 9.47], "O108": [10.89, 4.16, 2.44], "B109": [6.7, 3.09, 1.65]}}, {"charge": "+2", "unpaired_electrons": 1, "carriers": "on or beside the defect", "formation_energy_in_r2scan_ev": -3.75, "correction_included_in_hse06_ev": 0.41, "bonds_of_the_added_B": "O at 1.40, O at 1.41, O at 1.43 Å", "atoms_with_most_spin": [{"atom": "B109", "spin": 0.34}, {"atom": "Hf32", "spin": 0.25, "from_the_added_atom_angstrom": 2.6, "bonds": "O at 1.99, O at 2.03, O at 2.04, O at 2.05, O at 2.30, O at 2.41 Å"}], "other_minima": [{"uncorrected_energy_over_this_in_hse06_ev": -0.2, "unpaired_electrons": 1, "carriers": "some trapped elsewhere in the film"}], "unpaired_electrons_tried_in_either_method": [1], "starts": {"HSE06": 2, "r²SCAN": 17}, "largest_force_ev_per_angstrom": 0.016, "relaxed_positions_of_atoms_that_moved_over_0.15_angstrom": {"Hf3": [10.73, 9.14, 4.43], "Hf4": [8.57, 0.72, 9.46], "Hf7": [5.88, 3.03, 9.2], "Hf8": [9.38, 3.61, 7.51], "Hf9": [1.85, 3.29, 8.98], "Hf10": [10.59, 3.95, 4.51], "Hf13": [7.3, 6.68, 8.48], "Hf15": [2.71, 3.37, 5.3], "Hf17": [4.78, 7.2, 6.18], "Hf18": [10.04, 6.0, 1.96], "Hf20": [1.1, 1.34, 0.43], "Hf23": [10.14, 8.97, 8.23], "Hf25": [2.24, 5.75, 0.78], "Hf26": [8.76, 1.19, 4.91], "Hf27": [3.83, 10.81, 5.83], "Hf28": [0.8, -0.13, 7.75], "Hf29": [7.01, 9.5, 6.91], "Hf30": [5.57, 1.44, 4.05], "Hf31": [8.78, 8.68, 0.38], "Hf32": [7.15, 5.55, 0.61], "Hf34": [6.34, 4.06, 5.8], "Hf35": [0.81, 8.75, 1.17], "O37": [8.91, 4.57, 0.88], "O38": [10.29, 8.17, 1.71], "O39": [5.97, 1.01, 9.94], "O40": [9.72, 5.85, 4.0], "O42": [0.95, 7.34, 10.52], "O44": [5.39, 10.23, 0.32], "O45": [8.9, 8.31, 4.17], "O46": [1.05, 2.34, 4.72], "O47": [3.82, 3.04, 9.66], "O48": [5.82, 8.06, 7.74], "O50": [6.47, 4.99, 9.46], "O51": [1.7, 5.3, 9.47], "O54": [10.06, 0.11, 8.36], "O58": [3.74, 6.83, -0.19], "O59": [9.19, 2.67, 3.62], "O60": [3.87, 1.65, 5.14], "O61": [-0.21, 3.71, 9.05], "O62": [5.91, 3.32, 2.97], "O64": [1.93, 7.15, 2.21], "O65": [0.18, 5.53, 0.7], "O67": [7.22, 9.33, 1.79], "O68": [4.49, 4.27, 4.89], "O69": [9.96, 2.23, 6.12], "O70": [8.36, 4.48, 5.9], "O71": [6.51, 8.15, 5.18], "O72": [6.64, 7.53, 10.31], "O73": [10.17, 1.98, -0.26], "O74": [5.46, 10.72, 7.29], "O75": [10.82, 4.91, 6.31], "O76": [7.93, 2.44, 8.55], "O78": [7.32, 0.46, 3.27], "O80": [8.27, 10.67, 11.0], "O81": [1.51, 4.87, 4.74], "O83": [7.95, -1.17, 8.62], "O84": [6.36, 5.89, 6.74], "O86": [3.55, 4.57, 1.9], "O87": [4.09, 6.79, 4.21], "O88": [1.02, 1.42, 9.12], "O89": [6.73, 5.6, 4.2], "O90": [5.86, 3.65, 0.6], "O92": [2.3, 3.87, 7.11], "O93": [8.84, 5.32, 8.4], "O94": [7.58, 2.3, 1.45], "O95": [10.56, 9.58, -0.49], "O97": [11.09, 1.36, 1.89], "O98": [1.21, 9.26, 8.66], "O100": [5.44, 3.29, 7.37], "O101": [10.72, 9.59, 6.33], "O102": [1.71, 10.95, 5.67], "O103": [6.92, 2.15, 5.32], "O104": [10.45, 11.11, 3.98], "O106": [8.33, 6.9, 1.46], "O107": [3.83, 8.86, 9.45], "O108": [10.87, 4.16, 2.46], "B109": [6.62, 3.29, 1.76]}}, {"charge": "+1", "unpaired_electrons": 0, "carriers": "on or beside the defect", "lowest_of_the_charges_tried_at_fermi_levels": "above 3.86 eV", "formation_energy_in_r2scan_ev": -1.23, "correction_included_in_hse06_ev": 0.13, "bonds_of_the_added_B": "O at 1.38, O at 1.39, Hf at 2.45 Å", "unpaired_electrons_tried_in_either_method": [0, 2], "starts": {"HSE06": 1, "r²SCAN": 36}, "largest_force_ev_per_angstrom": 0.038, "relaxed_positions_of_atoms_that_moved_over_0.15_angstrom": {"Hf18": [10.41, 6.28, 2.01], "Hf24": [6.63, 0.55, 1.06], "Hf32": [6.98, 5.5, 0.58], "O37": [7.97, 3.72, 1.2], "O38": [10.02, 8.3, 1.77], "O39": [5.56, 1.03, 9.92], "O64": [1.35, 7.02, 2.19], "O66": [4.83, 1.27, 2.06], "O67": [7.05, 8.76, 1.86], "O78": [7.01, 0.28, 3.02], "O91": [3.71, 8.76, 1.99], "O94": [8.59, 1.08, 0.95], "O95": [10.16, 9.73, -0.25], "O103": [6.97, 2.11, 4.81], "O106": [8.67, 6.35, 1.04], "B109": [6.81, 2.98, 1.3]}}]}